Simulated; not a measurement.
{"formula": "Li6US6", "space_group": "R-3m", "property": "electric field gradients and quadrupole couplings", "method": {"name": "r²SCAN", "program": "dft", "known_error": "In our tests on 74 crystals, 83 quadrupole couplings of various elements lay typically 10% from the measured ones, and within 25% four times in five, though small ones can be far off."}, "notes": ["The gradients are for atoms at rest. Vzz is the tensor's principal value of largest size. A coupling is the size of eQVzz/h, for the isotope's tabulated quadrupole moment Q (Stone, IAEA, INDC(NDS)-0833, 2021). The gradients are calculated with harder PAW data than usual, which can change the gradients at elements other than U by about a tenth.", "Spin–orbit coupling is left out, which can move the gradients at and beside U. In our tests it moved some heavy elements' by next to nothing, and Bi's in Bi₂Se₃ by over half.", "The remaining notes are on the crystal's structure and ground state.", "With spin–orbit coupling a gap in r²SCAN is usually too narrow, so it needn't be nearer the real one than the gap without."], "values": {"sites": {"Li": {"Vzz_1e21_V_per_m2": 0.101, "asymmetry": 0.11, "isotope": "7Li", "quadrupole_coupling_size_MHz": 0.098, "highest_NQR_line_MHz": 0.049}, "U": {"Vzz_1e21_V_per_m2": 6.72, "asymmetry": 0.0, "Vzz_axis": "along c"}, "S": {"Vzz_1e21_V_per_m2": 1.39, "asymmetry": 0.13, "isotope": "33S", "quadrupole_coupling_size_MHz": 2.34, "highest_NQR_line_MHz": 1.17}}}, "structure": {"cell": {"a": 10.267, "c": 9.29}, "sites": [["Li", "18f", 0.3431, 0, 0], ["U", "3a", 0, 0, 0], ["S", "18h", 0.12, 0.88, 0.153]], "relaxed_in": "r²SCAN", "starting_structure": "a calculated one, made by putting other elements into a structure from the Materials Project or the Crystallography Open Database and relaxing it with the learned potential PET-OMat"}, "ground_state": {"method": "r²SCAN", "program": "dft", "energy_above_hull_meV_per_atom": 51, "magnetic_order": "none"}, "notes_on_the_results": {"notes": ["The remaining notes are on the crystal's structure and ground state.", "At its size, the gap in r²SCAN is typically 20 to 40% too narrow, by our tests, and can be under half the real one."]}, "run_times": {"this_property": ["r²SCAN single point with electric field gradients (13 atoms, 175 k-points, 800 eV cutoff): 56 s on 4 vCPUs (Intel Xeon)."]}}